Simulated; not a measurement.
{"formula": "Ba5Ga5As", "space_group": "P-6m2", "property": "Bader charges", "method": {"name": "r²SCAN, with Bader's analysis of the density", "program": "our DFT code", "known_error": "In our tests on over 100 crystals, our DFT code's and VASP's mean charges of an element differed by 0.01 e in the median, and by about 0.3 e at most, in perchlorates, where our DFT code's match a calculation with all the electrons."}, "notes": ["Sites are numbered by element in the order of the structure's list, and are given only where an element's atoms differ by 0.05 e or more.", "A Bader charge is not an oxidation state: in a salt it's usually smaller, and in an alloy it also counts how the atoms share the space.", "Our own script averages the atoms' charges, and gives any maximum of the density on a bond between two like atoms of a non-metal or metalloid to those atoms.", "Electrons between the atoms, as in an electride, count as an atom's unless the density has a maximum there."], "values": {"mean_charges_e": {"Ba": 1.09, "Ga": -0.7, "As": -1.93}, "charges_of_unlike_sites_e": {"Ba1": 1.17, "Ba2": 1.06, "Ba3": 1.08, "Ga1": -0.96, "Ga2": -0.53}, "mean_basin_volumes_Å3": {"Ba": 29.8, "Ga": 25.4, "As": 50.2}}, "structure": {"cell": {"a": 5.915, "c": 10.775}, "sites": [["Ba", "1a", 0, 0, 0], ["Ba", "2h", "1/3", "2/3", 0.3202], ["Ba", "2i", "2/3", "1/3", 0.2144], ["Ga", "2g", 0, 0, 0.3223], ["Ga", "3k", 0.8197, 0.1803, 0.5], ["As", "1c", "1/3", "2/3", 0]], "relaxed_in": "r²SCAN", "starting_structure": "a calculated one, made by putting other elements into a structure from the Materials Project or the Crystallography Open Database and relaxing it with the learned potential PET-OMat"}, "ground_state": {"method": "r²SCAN", "program": "our DFT code", "energy_above_hull_meV_per_atom": 42, "magnetic_order": "none"}, "run_times": {"this_property": ["Our DFT code, r²SCAN single point with Bader charges (11 atoms, 405 k-points): 40 s on 4 vCPUs (AMD EPYC)."]}}